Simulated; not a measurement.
{"formula": "Ba2GdRuO6", "space_group": "Fm-3m", "property": "refractive index and optical absorption", "method": {"name": "r²SCAN by independent particles, moved to HSE06's gap, without excitons, local fields, phonons or spin–orbit coupling", "program": "dft", "known_error": "We have no test on magnets, and in our tests on 54 other crystals with direct gaps over 1.2 eV, it missed the refractive index measured below the gap by 3% on average."}, "notes": ["The onsets share the error of HSE06's gap. In our one test on a magnet of a 4d or 5d metal HSE06's gap was about 2 eV wider than the measured one, and in 44 magnetic insulators of 3d metals it missed by 0.7 eV on average.", "The remaining notes are on the crystal's structure and ground state.", "r²SCAN can choose the wrong magnetic order, or give one to a crystal that really has none."], "caution": "Some of these results are doubtful; see the notes after them.", "structure": {"cell": {"a": 8.405}, "sites": [["Ba", "8c", 0.25, 0.25, 0.25], ["Gd", "4a", 0, 0, 0], ["Ru", "4b", 0.5, 0.5, 0.5], ["O", "24e", 0.2675, 0, 0]], "relaxed_in": "r²SCAN", "starting_structure": "a calculated one from the Materials Project"}, "values": {"refractive_index_at_long_wavelengths": 2.28, "electronic_permittivity": 5.18, "refractive_index_at_589_nm": 2.43, "abbe_number": null, "onset_of_direct_absorption_at_1_per_μm_eV": 2.96, "onset_above_band_gap_eV": 0.77, "onset_of_direct_absorption_at_10_per_μm_eV": 3.0, "direct_absorption_at_589_nm_per_μm": 0, "efficiency_of_an_ideal_solar_cell_0.5_μm_thick_by_direct_absorption_percent": 4.9}, "ground_state": {"method": "r²SCAN", "program": "dft", "energy_above_hull_meV_per_atom": 0, "magnetic_order": "antiferromagnetic"}, "notes_on_the_results": {"notes": ["Every transition is moved up by 1.25 eV, which makes the least direct gap 2.32 eV, as in HSE06. The band gap in HSE06 is 2.19 eV, and without phonons nothing is absorbed between the two.", "The transition across r²SCAN's least direct gap is weak: its Kane energy 2|p|²/m is 0.01 eV, as a mean over polarisations. That is summed over the 2 transitions within about 0.03 eV of the lowest. The first transition at that point whose mean Kane energy is 1 eV or more lies 0.78 eV higher.", "Direct absorption that is under 1 per μm, but can still matter in a thick piece, begins at the least direct gap of 2.32 eV.", "The polarisations' onsets lie close together: their spread, from where one reaches 1 per μm to where all do, is 0.04 eV.", "Up to 9 eV, the mean ε₂, smoothed by 0.1 eV, has peaks of 5.2 at 3.1 eV, 6.5 at 4.5 eV, 4.9 at 6.8 eV and 7.0 at 8.7 eV.", "The mean index rises by 0.1757 from 656 to 486 nm, for an Abbe number of 8.1, which doesn't count, since the crystal absorbs at or near those wavelengths.", "Sunlight (AM1.5G) offers 10.7 mA/cm² above the band gap of 2.19 eV, of which a film 500 nm thick on a mirror, with no reflection at its front, absorbs 2.9 by direct transitions. With only the radiative loss of a perfect absorber with that gap, a film's efficiency would be 4.9%. That is as uncertain as the absorption near the edge.", "The shift exceeds the gap that it corrects, so the strength of the absorption near the edge is uncertain. Where that absorption is strong, the index is uncertain too, even at long wavelengths. In a magnet one shift for all transitions is crude, and those within an ion's own shell, which colour many such crystals, are missing. Its magnetic order, with its orbitals, has less symmetry than the given structure, and so adds to any difference between polarisations. Domains, or warmth, would average that part out. r²SCAN misplaces the f levels of Gd, so the transitions from or to them are unreliable.", "The order of its spins splits polarisations that the given structure makes alike, so the spread of the onsets is unsure, and the birefringence may owe something to that order.", "The remaining notes are on the crystal's structure and ground state.", "The crystal's relaxation began in space group C2/m with 10 atoms in the primitive cell, and ended within 0.03 Å of the higher symmetry of space group Fm-3m.", "Without a U, the gap in r²SCAN of a compound with moments on an open d shell can be several times too narrow.", "The ground state leaves out spin–orbit coupling, which is strong on Ru, and can change or remove the moments, and with them the order and any gap."]}, "run_times": {"this_property": ["HSE06 single point with band energies (20 atoms, 24 k-points, bands at 5 k-points, spin-polarised): 63 s on 16 vCPUs (Intel Xeon).", "r²SCAN single point with independent-particle optics (20 atoms, 140 k-points, 70-point k-mesh for the optics, 207 bands, k·p interpolation between the k-points, spin-polarised): 12 min on 4 vCPUs (Intel Xeon Platinum 8375C).", "r²SCAN single point with independent-particle optics (20 atoms, 140 k-points, 1 k-point for the optics, 81 empty bands, spin-polarised): 4.8 min on 4 vCPUs (Intel Xeon 6975P-C).", "Together these used 84 vCPU-minutes."]}}